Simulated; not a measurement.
{"formula": "Nb2WPd", "space_group": "Cmmm", "property": "orbital make-up of the electronic states", "method": {"name": "r²SCAN, with Löwdin's projections of the states", "program": "our DFT code", "known_error": "In our tests on 61 crystals, our DFT code and VASP agreed within 0.05 eV on a centre and 1 point on a share nine times in ten, but another choice of orbitals often changes a share by 10 to 60% of itself, and typically moves a centre by 0.1 eV, or by 0.3 for an early metal's d and 0.7 for a metal's p."}, "notes": ["Our DFT code projects the states on free atoms' orbitals, made orthogonal by Löwdin's method, and our own script averages over energy, so counts and shares are approximate.", "A shell's centre is the mean energy of the middle 80% of its filled states, over all its element's atoms, and its marks are the means around their 10% and 90% points. Its count includes its share of the bonds, so a formally empty shell has one too.", "Energies are from the Fermi level, and states are counted down to −12 eV, or −17 for Nb 4d and W 5d. A shell may have gaps between its marks, so its centre is a mean and needn't be a level. Weight in a distant band can pull a mark far out, and the centre too.", "Densities of states are of both spins, and are converged to about 5%, except beside narrow peaks and in dips. Those at the Fermi level are averaged over about 0.1 eV, so beside a steep edge they take in its tail.", "The rest of the states lies in shells that aren't named, such as most elements' outer s, or in no orbital, as between the atoms. Most metals' empty p shells aren't projected on, so their neighbours' counts and shares take in part of that weight.", "These states are calculated without spin–orbit coupling, which would split W 5d."], "structure": {"cell": {"a": 3.298, "b": 4.424, "c": 9.035}, "sites": [["Nb", "4k", 0, 0, 0.254], ["W", "2b", 0.5, 0, 0], ["Pd", "2c", 0.5, 0, 0.5]], "relaxed_in": "r²SCAN", "starting_structure": "a calculated one, made by putting other elements into a structure from the Materials Project or the Crystallography Open Database and relaxing it with the learned potential PET-OMat"}, "values": {"filled_shells": {"Nb 4d": {"electrons_per_atom": 4.2, "centre_eV": -2.27, "lower_mark_eV": -4.6, "upper_mark_eV": -0.6}, "W 5d": {"electrons_per_atom": 4.9, "centre_eV": -2.5, "lower_mark_eV": -4.3, "upper_mark_eV": -0.9}, "Pd 4d": {"electrons_per_atom": 9.2, "centre_eV": -3.5, "lower_mark_eV": -4.9, "upper_mark_eV": -1.5}}, "states_at_the_fermi_level_per_eV_per_atom": 0.54, "mean_states_per_eV_per_atom_in_ranges_from_the_fermi_level": {"−1.5 to 0 eV": 0.97, "−0.3 to 0 eV": 0.6, "0 to 0.3 eV": 0.55, "0 to 1.5 eV": 0.61}, "shares_at_the_fermi_level_percent": {"Nb 4d": 54, "W 5d": 14, "Pd 4d": 12, "the rest": 19}, "states_at_the_fermi_level_per_eV_per_atom_of_its_element": {"Nb 4d": 0.59, "W 5d": 0.3, "Pd 4d": 0.27}}, "ground_state": {"method": "r²SCAN", "program": "our DFT code", "energy_above_hull_meV_per_atom": 26, "magnetic_order": "none"}, "notes_on_the_results": {"notes": ["Within 1.5 eV of the Fermi level the density of states, per eV and atom and averaged over about 0.1 eV, is highest (1.34) at −1.00 eV. Within 1.5 eV of the Fermi level it is lowest (0.53) at +0.05 eV."]}, "run_times": {"this_property": ["Our DFT code, r²SCAN single point with density of states (4 atoms, 676 k-points, 5,000-point k-mesh for the density of states): 36 s on 4 vCPUs (AMD EPYC)."]}}